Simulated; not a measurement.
{"formula": "Cs2CrCl4", "space_group": "Cmce", "property": "relaxed structure and formation energy", "method": {"name": "r²SCAN+U+rVV10 (U = 1 eV on Cr)", "program": "dft", "known_error": "On oxides and halides with a U in our tests, it missed measured formation enthalpies by 0.03 eV per atom and volumes by 2% on average. Its competing phases and elements may have used any of our builds. Put on one zero, their energies agreed within 0.13 meV per atom in nine of ten, but about one magnetic run in fifty ended in another state."}, "notes": ["A learned potential took the relaxation's first steps, and DFT finished it. No distortion of lower symmetry was looked for, except any that an order of spins or orbitals brings, so the crystal may be unstable against one.", "The hull is built from a list of measured and predicted phases of these elements, in the same method. Most of those were relaxed by a learned potential and then loosely by DFT, which in a few left the potential's cell as it was.", "The energies of the metals with a U, and of O₂, F₂ and Cl₂, each have a shift that is fitted to measured formation enthalpies.", "A label such as Cl1 counts that element's sites, in the structure's order.", "The formation energy is relative to bcc Cs, Cr's fitted energy and Cl₂'s fitted energy.", "In our tests on five chlorides and bromides, the gap in r²SCAN with a U was up to 1.5 eV too narrow.", "r²SCAN+U+rVV10 can choose the wrong magnetic order, or give one to a crystal that really has none."], "caution": "Some of these results are doubtful; see the notes after them.", "values": {"formation_energy_eV_per_atom": -1.952, "energy_above_hull_meV_per_atom": 0, "band_gap_eV": 1.54, "gap_is_direct": false, "least_direct_gap_eV": 1.59, "density_g_per_cm3": 3.49, "volume_Å3_per_atom": 31.22, "magnetic_order": "ferromagnetic", "kind_of_order_is_decided_in_this_method": false, "net_moment_μB_per_formula_unit": 4.0, "dimensions_of_bonding": 3, "is_polar": false, "nearest_neighbours_Å": {"Cr–Cl": 2.4, "Cs–Cl": 3.45}, "neighbours": {"Cs": "9 Cl (1 at 3.45, 4 at 3.48 and 4 at 3.65 Å)", "Cr": "6 Cl (2 at 2.40, 2 at 2.43 and 2 at 2.76 Å) [CrCl₆ octahedron, uneven bonds]", "Cl1": "1 Cr at 2.43 Å and 5 Cs (1 at 3.45 and 4 at 3.65 Å)", "Cl2": "2 Cr at 2.40 and 2.76 Å (180° apart) and 4 Cs at 3.48 Å"}, "lowest_mixture_of_other_formulas": [{"formula": "CsCrCl3", "space_group": "C2/c", "share_of_atoms": 0.714, "formation_energy_eV_per_atom": -1.8, "structure_is_from": "the Materials Project"}, {"formula": "CsCl", "space_group": "Pm-3m", "share_of_atoms": 0.286, "formation_energy_eV_per_atom": -2.285, "structure_is_from": "the Materials Project"}], "energy_above_that_mixture_meV_per_atom": -14}, "structure": {"cell": {"a": 16.445, "b": 7.291, "c": 7.291}, "sites": [["Cs", "8d", 0.358, 0, 0], ["Cr", "4a", 0, 0, 0], ["Cl", "8d", 0.148, 0, 0], ["Cl", "8f", 0, 0.2325, 0.2325]], "relaxed_in": "r²SCAN+U+rVV10 (U = 1 eV on Cr)", "before_relaxation": {"source": "a guess, made by putting other elements into another crystal's structure, and relaxing or resizing it with learned potentials", "space_group": "Cmce", "cell": {"a": 16.511, "b": 7.398, "c": 7.399}, "sites": [["Cs", "8d", 0.3585, 0, 0], ["Cr", "4a", 0, 0, 0], ["Cl", "8d", 0.1473, 0, 0], ["Cl", "8f", 0, 0.2288, 0.2289]]}}, "notes_on_the_results": {"notes": ["Through its 6 Cl, Cr shares corners with 4 Cr (Cr–Cl–Cr 180°). That count leaves out Cs.", "Another structure of this formula, one from the Materials Project in space group I4/mmm, lies 16 meV per atom above the crystal.", "The relaxed crystal is itself among the listed phases, one built by analogy with a form of Rb₂CrCl₄.", "The magnetic order is undecided, since the lowest states are too close to rank with confidence.", "Occupations of the d shells' natural orbitals, out of 1 for each spin, with U = 1 eV on Cr: Cr, majority 0.99 × 3, 0.94, 0.32 and minority 0.16, 0.08, 0.05, 0.04 × 2.", "The electrons with a U may settle in several states, and this is the lowest that a search found in this cell.", "The band gap is indirect, from a point near k = (1, 0.29, 0) to a point near k = (0, 0.5, 0). At their nearest, the two edges' k-points lie 0.18 Å⁻¹ apart. Both edges of the gap belong to the majority spin. The least direct gap within one spin lies at a point near k = (0.01, 0.14, 0.3). Here k is in the reciprocal axes of the conventional cell."]}, "run_times": {"relaxation_and_ground_state": ["The learned potential PET-OMat, first guess at the structure, which DFT may not use (14 atoms): 14 s on 4 vCPUs (AMD EPYC).", "r²SCAN+U+rVV10 single point, 5 runs (14 atoms, spin-polarised): from 20 s (3×3×3 k-mesh, light settings) to 34 s (36 k-points, light settings) on 4 vCPUs (Intel Xeon), summing to 2.2 min.", "r²SCAN+U+rVV10 single point, 14 runs (spin-polarised): from 7 s (14 atoms, 36 k-points, light settings) to 82 s (56 atoms, 16 k-points, light settings) on 16 vCPUs, summing to 6.1 min.", "r²SCAN+U+rVV10 search for the lowest filling of the orbitals, 2 runs (14 atoms, 6 k-points, spin-polarised, light settings): 36 to 60 s each on 4 vCPUs (Intel Xeon).", "r²SCAN+U+rVV10 relaxation (14 atoms, 3×3×3 k-mesh, spin-polarised, 6 steps): 9 s on 16 vCPUs (AMD EPYC).", "r²SCAN+U+rVV10 single point with band energies, 3 runs (14 atoms, 96 k-points, spin-polarised): from 16 s (bands at 53 k-points) to 41 s (bands at 48 k-points) on 16 vCPUs, summing to 82 s.", "Together these used 2.3 vCPU-hours."]}}